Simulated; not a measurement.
{"formula": "Rb3PdF5", "space_group": "P4/mbm", "property": "band gap", "method": {"name": "HSE06, without phonons or spin–orbit coupling, but for the values that name the coupling", "program": "dft", "known_error": "We have no test on such crystals, and in our tests on nine compounds of Pd, Pt or Ir without moments, none an oxide, fluoride or chloride, HSE06 missed the measured gap by 0.3 eV on average, either way."}, "notes": ["If this gap lies between the filled and the empty d levels of Pd, excitations within that shell can absorb light far below it.", "The change that spin–orbit coupling makes to the gap is from HSE06 made self-consistent with it."], "structure": {"cell": {"a": 7.404, "c": 6.423}, "sites": [["Rb", "2a", 0, 0, 0], ["Rb", "4h", 0.1724, 0.6724, 0.5], ["Pd", "2d", 0, 0.5, 0], ["F", "2b", 0, 0, 0.5], ["F", "8k", 0.3652, 0.8652, 0.2119]], "relaxed_in": "r²SCAN", "starting_structure": "a calculated one from the Materials Project"}, "values": {"band_gap_eV": 4.71, "gap_type": "indirect, but nearly direct", "valence_top_at": "A", "conduction_bottom_at": "R", "least_direct_gap_eV": 4.72, "least_direct_gap_at": "A", "band_gap_with_spin_orbit_eV": 4.61, "least_direct_gap_with_spin_orbit_eV": 4.63}, "ground_state": {"method": "r²SCAN", "program": "dft", "energy_above_hull_meV_per_atom": 8, "band_gap_eV": 2.8, "magnetic_order": "none"}, "run_times": {"this_property": ["HSE06 single point with band energies, 2 runs (18 atoms): 22 s (3×3×3 k-mesh, bands at 6 k-points) and 25 s (36 k-points, bands at 5 k-points) on 16 vCPUs (AMD EPYC).", "r²SCAN+SOC single point with band energies (18 atoms, 3×3×3 k-mesh, with a search for the band edges over many further k-points): 12 s on 16 vCPUs (AMD EPYC).", "HSE06+SOC single point with band energies (18 atoms, 3×3×3 k-mesh, bands at 4 k-points): 95 s on 32 vCPUs (AMD EPYC).", "Together these used 66 vCPU-minutes."]}}